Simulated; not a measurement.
{"formula": "In4Se3S", "space_group": "Pmn2_1", "property": "orbital make-up of the electronic states", "method": {"name": "r²SCAN+rVV10, with Löwdin's projections of the states", "program": "our DFT code", "known_error": "In our tests on 61 crystals, our DFT code and VASP agreed within 0.05 eV on a centre and 1 point on a share nine times in ten, but another choice of orbitals often changes a share by 10 to 60% of itself, and typically moves a centre by 0.1 eV, or by 0.3 for an early metal's d and 0.7 for a metal's p."}, "notes": ["Our DFT code projects the states on free atoms' orbitals, made orthogonal by Löwdin's method, and our own script averages over energy, so counts and shares are approximate.", "A shell's centre is the mean energy of the middle 80% of its filled states, over all its element's atoms, and its marks are the means around their 10% and 90% points. Its count includes its share of the bonds, so a formally empty shell has one too.", "Energies are from the valence-band top, and states are counted down to −17 eV. A shell may have gaps between its marks, so its centre is a mean and needn't be a level. Weight in a distant band can pull a mark far out, and the centre too.", "The shares of the highest filled and the lowest empty state are means over any states that are degenerate with them. Those within 0.3 eV can differ, since a flatter band nearby can outweigh that state.", "The rest of the states lies in shells that aren't named, such as most elements' outer s, or in no orbital, as between the atoms.", "These states are calculated without spin–orbit coupling, which would split In 5p and Se 4p."], "caution": "The crystal's structure or ground state is in some doubt; see the notes after the results.", "values": {"filled_shells": {"In 5s": {"electrons_per_atom": 1.4, "centre_eV": -3.84, "lower_mark_eV": -8.3, "upper_mark_eV": -0.3}, "In 5p": {"electrons_per_atom": 1.3, "centre_eV": null, "lower_mark_eV": null, "upper_mark_eV": -0.7}, "Se 4p": {"electrons_per_atom": 4.5, "centre_eV": -2.49, "lower_mark_eV": -5.2, "upper_mark_eV": -0.7}, "S 3p": {"electrons_per_atom": 4.7, "centre_eV": -2.56, "lower_mark_eV": -5.2, "upper_mark_eV": -0.9}}, "shares_within_0.3_eV_of_the_valence_band_top_percent": {"Se 4p": 36, "In 5s": 35, "In 5p": 15, "S 3p": 11, "the rest": 3}, "shares_within_0.3_eV_of_the_conduction_band_bottom_percent": {"In 5p": 59, "In 5s": 21, "Se 4p": 9, "S 3p": 3, "the rest": 9}, "shares_of_the_highest_filled_state_percent": {"In 5s": 43, "Se 4p": 29, "S 3p": 14, "In 5p": 11, "the rest": 2}, "shares_of_the_lowest_empty_state_percent": {"In 5p": 60, "In 5s": 21, "Se 4p": 8, "S 3p": 3, "the rest": 9}}, "structure": {"cell": {"a": 8.014, "b": 9.807, "c": 6.536}, "sites": [["In", "2a", 0, 0.1544, 0], ["In", "2a", 0, 0.8393, 0.4687], ["In", "4b", 0.2473, 0.6284, 0.9502], ["Se", "2a", 0, 0.2225, 0.5519], ["Se", "4b", 0.2502, 0.6271, 0.5495], ["S", "2a", 0, 0.762, 0.0514]], "relaxed_in": "r²SCAN+rVV10", "starting_structure": "a calculated one from the Alexandria database"}, "ground_state": {"method": "r²SCAN+rVV10", "program": "our DFT code", "energy_above_hull_meV_per_atom": 149, "magnetic_order": "none"}, "notes_on_the_results": {"notes": ["Part of In 5p lies far down, among the s bands, which pull its lower mark down to −12.6 eV, and can pull its centre too, which comes out at −4.45 eV, so neither is given as a value.", "The remaining notes are on the crystal's structure and ground state.", "At its size, the gap in r²SCAN+rVV10 is typically 20 to 40% too narrow, by our tests, and can be under half the real one."]}, "run_times": {"this_property": ["Our DFT code, r²SCAN+rVV10 single point with density of states (16 atoms, 60 k-points, 378-point k-mesh for the density of states): 73 s on 16 vCPUs (AMD EPYC)."]}}